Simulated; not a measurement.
{"formula": "Co2GaAl", "space_group": "P4/mmm", "property": "relaxed structure and formation energy", "method": {"name": "r²SCAN", "program": "dft", "known_error": "On magnetic metals in our tests, it missed measured formation enthalpies by 0.08 eV per atom and volumes by 2% on average. Its competing phases and elements may have used one too. Put on one zero, their energies agreed within 0.13 meV per atom in nine of ten, but about one magnetic run in fifty ended in another state."}, "notes": ["A learned potential took the relaxation's first steps, and DFT finished it. No distortion of lower symmetry was looked for, except any that an order of spins or orbitals brings, so the crystal may be unstable against one.", "The hull is built from a list of measured and predicted phases of these elements, in the same method. Most of those were relaxed by a learned potential and then loosely by DFT, which in a few left the potential's cell as it was.", "In our tests the cohesive energies of 22 transition metals missed by 0.4 eV per atom on average, and a compound carries its elements' errors in proportion.", "The states at the Fermi level are averaged over about 0.1 eV.", "The formation energy is relative to ferromagnetic fcc Co (lower in r²SCAN than its usual form), α-Ga and fcc Al.", "r²SCAN puts the magnetic metals Cr, Fe and Co too low in energy beside many of their compounds, so one that has been made can seem unstable, most of all where that element is among its competing phases. In our tests, the formation energies of CoSb, Co₂P, Zr₂Co, HfCo₂, FeGe, FeSi and Cr₃Si lay about 0.1 to 0.2 eV per atom above measured ones, but those of Pt's alloys with Cr or Fe (CrPt₃, FePt, FePt₃ and Fe₃Pt) lay about as far below.", "r²SCAN can give a metal moments that are too large, or that the real one lacks, and can choose the wrong order."], "values": {"formation_energy_eV_per_atom": -0.363, "energy_above_hull_meV_per_atom": 2, "cohesive_energy_eV_per_atom": 4.33, "band_gap_eV": 0.0, "states_at_fermi_level_per_eV_per_atom": 0.21, "unenhanced_sommerfeld_coefficient_mJ_per_K2_per_mol_of_atoms": 0.5, "density_g_per_cm3": 7.73, "volume_Å3_per_atom": 11.52, "magnetic_order": "antiferromagnetic", "kind_of_order_is_decided_in_this_method": true, "net_moment_μB_per_formula_unit": 0.0, "dimensions_of_bonding": 3, "is_polar": false, "nearest_neighbours_Å": {"Co–Al": 2.47, "Co–Ga": 2.47}, "neighbours": {"Co": "4 Ga at 2.47 Å, 4 Al at 2.47 Å and 4 Co at 2.81 Å", "Ga": "8 Co at 2.47 Å and 4 Al at 2.81 Å", "Al": "8 Co at 2.47 Å and 4 Ga at 2.81 Å"}, "shortest_distances_of_other_pairs_Å": {"Ga–Ga": 2.92, "Al–Al": 2.92}, "lowest_mixture_of_other_formulas": [{"formula": "Co3Ga2Al", "space_group": "P4/mmm", "share_of_atoms": 0.6, "formation_energy_eV_per_atom": -0.307, "structure_is_from": "OQMD"}, {"formula": "Co4GaAl3", "space_group": "Pmmm", "share_of_atoms": 0.4, "formation_energy_eV_per_atom": -0.451, "structure_is_from": "Alexandria"}], "energy_above_that_mixture_meV_per_atom": 2}, "structure": {"cell": {"a": 3.973, "c": 2.919}, "sites": [["Co", "2e", 0, 0.5, 0.5], ["Ga", "1a", 0, 0, 0], ["Al", "1c", 0.5, 0.5, 0]], "relaxed_in": "r²SCAN", "before_relaxation": {"source": "a calculated one from the Alexandria database", "space_group": "P4/mmm", "cell": {"a": 4.039, "c": 2.885}, "sites": [["Co", "2e", 0, 0.5, 0.5], ["Ga", "1a", 0, 0, 0], ["Al", "1c", 0.5, 0.5, 0]]}}, "notes_on_the_results": {"notes": ["Another structure of this formula, one from the Materials Project in space group Fm-3m, lies 1 meV per atom above the crystal, which counts as a tie, and has nearly the same volume.", "Its electrons could fill whole bands, but these overlap the next by at least 1.69 eV."]}, "run_times": {"relaxation_and_ground_state": ["The learned potential PET-OMat, first guess at the structure, which DFT may not use (4 atoms): 8 s on 4 vCPUs (AMD EPYC).", "r²SCAN single point, 12 runs: from 3 s (4 atoms, 882 k-points, light settings) to 14 s (8 atoms, 450 k-points, spin-polarised, light settings) on 4 vCPUs (AMD EPYC), summing to 87 s.", "r²SCAN single point, 3 runs (spin-polarised): from 9 s (16 atoms, 252 k-points, light settings) to 11 s (8 atoms, 2,304 k-points) on 16 vCPUs (AMD EPYC), summing to 30 s.", "r²SCAN relaxation (4 atoms, 784 k-points, spin-polarised, 6 steps): 13 s on 4 vCPUs (AMD EPYC).", "r²SCAN relaxation, 5 runs (spin-polarised): from 8 s (4 atoms, 784 k-points, 5 steps) to 23 s (4 atoms, 4,608 k-points, 5 steps) on 16 vCPUs (AMD EPYC), summing to 68 s.", "r²SCAN single point with band energies (4 atoms, 4,608 k-points, bands at 698 k-points, spin-polarised): 17 s on 16 vCPUs (AMD EPYC).", "Together these used 38 vCPU-minutes."]}}